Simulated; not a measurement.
{"material": "amorphous Si₀.₈La₀.₂O₁.₉ on 4H-SiC", "family": "amorphous insulators on GaN and silicon carbide", "design": {"channel": "4H-SiC", "host": "Si", "guest": "La", "share": 0.2, "nitrogen": 0}, "what": "one periodic stack of amorphous Si₀.₈La₀.₂O₁.₉ and 4H-SiC(0001), with two interfaces", "formula": "La8C120H24O88Si152", "method": "Quenched from the melt with the learned potential PET-MAD, and partly relaxed in r²SCAN with the channel's inner planes held. The barriers use this stack's line-up, HSE06 edges for the channel, and dielectric-dependent PBE0 edges for the vibrating glass. The channel is two mirrored halves, whose backs are capped with hydrogen and face each other across a gap.", "check_against_measurements": {"summary": "Barriers for holes were compared with 18 photoemission values from three groups, mostly of simple oxides on GaN. A change of insulator within one group's values was 0.63 eV off, against 1.03 eV for predicting no change, but among the metal oxides alone it was hardly better than predicting no change. Barriers for electrons failed the same check (1.6 eV off, no better than no change), and oxynitrides, the interface's own dipole and the other properties are unchecked.", "properties": {"barrier for holes": {"bar": "missed, with an error in a change of 0.63 eV, where 0.5 was allowed and predicting no change gives 1.03", "least_change_taken_as_resolved": "0.65 eV"}}, "failed": {"barrier for electrons": "an error in a change of 1.63 eV, against a bar of 0.50 and 1.60 for predicting no change"}}, "caveats": ["The hybrid's gaps of these glasses can miss those of real films by about 2 eV either way. Silica's is 9.9 eV against a measured 8.9 (Afanas'ev and Stesmans, 2000), and MgO's barriers on GaN are 2.3 eV for holes and 0.1 for electrons, against a measured 1.2 and 2.8 (Supardan and colleagues, 2019)."], "caution": "Some of these results are doubtful; see the notes after them.", "against_photoemission": "This very pair wasn't compared. In the check's SiO₂ on 4H-SiC, the insulator's conduction edge over the channel's valence edge is 0.13 eV above one group's measured value, and the barrier for holes is 0.88 eV above one group's measured value. This design may miss by another amount.", "quench_ps": 13.8, "barriers_ev": {"electrons": 2.597, "holes": 2.436}, "r2scan_gap_at_one_k_point_ev": 2.792, "largest_force_left_ev_angstrom": 0.118, "structure_from_learned_potential": {"lattice_angstrom": [[9.228, 5.328, 0.0], [-9.228, 5.328, 0.0], [0.0, 0.0, 48.502]], "sites_fractional": [["Si", 0.0045, 0.5022, 0.5673], ["Si", 0.1673, 0.8339, 0.5632], ["Si", 0.001, 0.0039, 0.5635], ["Si", 0.1731, 0.3402, 0.5679], ["Si", 0.3335, 0.6773, 0.5665], ["Si", 0.3363, 0.1718, 0.5649], ["Si", 0.5014, 0.5061, 0.5627], ["Si", 0.6703, 0.8409, 0.5645], ["Si", 0.4969, 0.0069, 0.5652], ["Si", 0.6693, 0.3439, 0.5651], ["Si", 0.8337, 0.671, 0.5645], ["Si", 0.8367, 0.1678, 0.566], ["C", 0.1661, 0.6663, 0.5516], ["C", 0.3326, 0.0042, 0.5511], ["C", 0.1698, 0.1723, 0.553], ["C", 0.3347, 0.5085, 0.5531], ["C", 0.5017, 0.8407, 0.553], ["C", 0.5013, 0.3378, 0.5512], ["C", 0.669, 0.6728, 0.5513], ["C", 0.8351, 0.0045, 0.5506], ["C", 0.669, 0.1732, 0.5542], ["C", 0.8389, 0.5056, 0.5527], ["C", 0.0002, 0.8357, 0.552], ["C", 0.003, 0.3359, 0.5539], ["Si", 0.1662, 0.6655, 0.5131], ["Si", 0.3333, 0.0008, 0.5127], ["Si", 0.1673, 0.1681, 0.5135], ["Si", 0.3328, 0.5016, 0.5136], ["Si", 0.4999, 0.8345, 0.5135], ["Si", 0.5, 0.3336, 0.5127], ["Si", 0.6673, 0.6679, 0.5126], ["Si", 0.8335, 0.001, 0.5125], ["Si", 0.6671, 0.1678, 0.5138], ["Si", 0.8349, 0.501, 0.5134], ["Si", 0.9996, 0.8333, 0.5129], ["Si", 0.0008, 0.3338, 0.5141], ["C", 0.1667, 0.5, 0.5002], ["C", 0.3333, 0.8333, 0.5002], ["C", 0.1667, 1.0, 0.5002], ["C", 0.3333, 0.3333, 0.5002], ["C", 0.5, 0.6667, 0.5002], ["C", 0.5, 0.1667, 0.5002], ["C", 0.6667, 0.5, 0.5002], ["C", 0.8333, 0.8333, 0.5002], ["C", 0.6667, 1.0, 0.5002], ["C", 0.8333, 0.3333, 0.5002], ["C", 0.0, 0.6667, 0.5002], ["C", 0.0, 0.1667, 0.5002], ["Si", 0.1667, 0.5, 0.4612], ["Si", 0.3333, 0.8333, 0.4612], ["Si", 0.1667, 1.0, 0.4612], ["Si", 0.3333, 0.3333, 0.4612], ["Si", 0.5, 0.6667, 0.4612], ["Si", 0.5, 0.1667, 0.4612], ["Si", 0.6667, 0.5, 0.4612], ["Si", 0.8333, 0.8333, 0.4612], ["Si", 0.6667, 1.0, 0.4612], ["Si", 0.8333, 0.3333, 0.4612], ["Si", 0.0, 0.6667, 0.4612], ["Si", 0.0, 0.1667, 0.4612], ["C", 0.1667, 0.6667, 0.4482], ["C", 0.3333, 0.0, 0.4482], ["C", 0.1667, 0.1667, 0.4482], ["C", 0.3333, 0.5, 0.4482], ["C", 0.5, 0.8333, 0.4482], ["C", 0.5, 0.3333, 0.4482], ["C", 0.6667, 0.6667, 0.4482], ["C", 0.8333, 0.0, 0.4482], ["C", 0.6667, 0.1667, 0.4482], ["C", 0.8333, 0.5, 0.4482], ["C", 0.0, 0.8333, 0.4482], ["C", 0.0, 0.3333, 0.4482], ["Si", 0.1667, 0.6667, 0.4093], ["Si", 0.3333, 0.0, 0.4093], ["Si", 0.1667, 0.1667, 0.4093], ["Si", 0.3333, 0.5, 0.4093], ["Si", 0.5, 0.8333, 0.4093], ["Si", 0.5, 0.3333, 0.4093], ["Si", 0.6667, 0.6667, 0.4093], ["Si", 0.8333, 0.0, 0.4093], ["Si", 0.6667, 0.1667, 0.4093], ["Si", 0.8333, 0.5, 0.4093], ["Si", 0.0, 0.8333, 0.4093], ["Si", 0.0, 0.3333, 0.4093], ["C", 1.0, 0.5, 0.3964], ["C", 0.1667, 0.8333, 0.3964], ["C", 0.0, 0.0, 0.3964], ["C", 0.1667, 0.3333, 0.3964], ["C", 0.3333, 0.6667, 0.3964], ["C", 0.3333, 0.1667, 0.3964], ["C", 0.5, 0.5, 0.3964], ["C", 0.6667, 0.8333, 0.3964], ["C", 0.5, 1.0, 0.3964], ["C", 0.6667, 0.3333, 0.3964], ["C", 0.8333, 0.6667, 0.3964], ["C", 0.8333, 0.1667, 0.3964], ["Si", 1.0, 0.5, 0.3574], ["Si", 0.1667, 0.8333, 0.3574], ["Si", 0.0, 0.0, 0.3574], ["Si", 0.1667, 0.3333, 0.3574], ["Si", 0.3333, 0.6667, 0.3574], ["Si", 0.3333, 0.1667, 0.3574], ["Si", 0.5, 0.5, 0.3574], ["Si", 0.6667, 0.8333, 0.3574], ["Si", 0.5, 1.0, 0.3574], ["Si", 0.6667, 0.3333, 0.3574], ["Si", 0.8333, 0.6667, 0.3574], ["Si", 0.8333, 0.1667, 0.3574], ["C", 0.1667, 0.6667, 0.3444], ["C", 0.3333, 0.0, 0.3444], ["C", 0.1667, 0.1667, 0.3444], ["C", 0.3333, 0.5, 0.3444], ["C", 0.5, 0.8333, 0.3444], ["C", 0.5, 0.3333, 0.3444], ["C", 0.6667, 0.6667, 0.3444], ["C", 0.8333, 0.0, 0.3444], ["C", 0.6667, 0.1667, 0.3444], ["C", 0.8333, 0.5, 0.3444], ["C", 0.0, 0.8333, 0.3444], ["C", 0.0, 0.3333, 0.3444], ["H", 0.1667, 0.6667, 0.3223], ["H", 0.3333, 0.0, 0.3223], ["H", 0.1667, 0.1667, 0.3223], ["H", 0.3333, 0.5, 0.3223], ["H", 0.5, 0.8333, 0.3223], ["H", 0.5, 0.3333, 0.3223], ["H", 0.6667, 0.6667, 0.3223], ["H", 0.8333, 0.0, 0.3223], ["H", 0.6667, 0.1667, 0.3223], ["H", 0.8333, 0.5, 0.3223], ["H", 0.0, 0.8333, 0.3223], ["H", 0.0, 0.3333, 0.3223], ["Si", 0.0029, 0.5042, 0.999], ["Si", 0.1599, 0.8335, 0.0012], ["Si", 0.9965, 0.9959, 0.0001], ["Si", 0.1583, 0.3274, 0.9994], ["Si", 0.3269, 0.6689, 0.0017], ["Si", 0.3307, 0.1682, 0.9995], ["Si", 0.4953, 0.5047, 0.9997], ["Si", 0.6634, 0.8307, 0.0015], ["Si", 0.505, 0.0036, 0.9982], ["Si", 0.6647, 0.3355, 0.0004], ["Si", 0.8312, 0.6674, 0.0026], ["Si", 0.8298, 0.1651, 0.0001], ["C", 0.1624, 0.6687, 0.0141], ["C", 0.3344, 0.0008, 0.011], ["C", 0.1629, 0.1643, 0.0126], ["C", 0.3263, 0.4982, 0.0124], ["C", 0.4979, 0.8351, 0.0129], ["C", 0.4971, 0.3366, 0.0121], ["C", 0.6627, 0.6648, 0.014], ["C", 0.8315, 0.9993, 0.0127], ["C", 0.6653, 0.1683, 0.013], ["C", 0.8338, 0.4999, 0.0125], ["C", 0.9972, 0.8343, 0.0151], ["C", 0.9961, 0.3336, 0.0122], ["Si", 0.1655, 0.6668, 0.0525], ["Si", 0.3341, 0.0002, 0.0513], ["Si", 0.166, 0.1661, 0.0518], ["Si", 0.3319, 0.4992, 0.0518], ["Si", 0.4996, 0.8342, 0.052], ["Si", 0.4994, 0.3341, 0.0516], ["Si", 0.6658, 0.6661, 0.0525], ["Si", 0.8334, 0.9999, 0.0519], ["Si", 0.6663, 0.1668, 0.0519], ["Si", 0.8339, 0.4997, 0.0519], ["Si", 0.9997, 0.8338, 0.0529], ["Si", 0.9993, 0.3336, 0.0516], ["C", 0.1667, 0.5, 0.0648], ["C", 0.3333, 0.8333, 0.0648], ["C", 0.1667, 1.0, 0.0648], ["C", 0.3333, 0.3333, 0.0648], ["C", 0.5, 0.6667, 0.0648], ["C", 0.5, 0.1667, 0.0648], ["C", 0.6667, 0.5, 0.0648], ["C", 0.8333, 0.8333, 0.0648], ["C", 0.6667, 1.0, 0.0648], ["C", 0.8333, 0.3333, 0.0648], ["C", 0.0, 0.6667, 0.0648], ["C", 0.0, 0.1667, 0.0648], ["Si", 0.1667, 0.5, 0.1038], ["Si", 0.3333, 0.8333, 0.1038], ["Si", 0.1667, 1.0, 0.1038], ["Si", 0.3333, 0.3333, 0.1038], ["Si", 0.5, 0.6667, 0.1038], ["Si", 0.5, 0.1667, 0.1038], ["Si", 0.6667, 0.5, 0.1038], ["Si", 0.8333, 0.8333, 0.1038], ["Si", 0.6667, 1.0, 0.1038], ["Si", 0.8333, 0.3333, 0.1038], ["Si", 0.0, 0.6667, 0.1038], ["Si", 0.0, 0.1667, 0.1038], ["C", 0.1667, 0.6667, 0.1168], ["C", 0.3333, 0.0, 0.1168], ["C", 0.1667, 0.1667, 0.1168], ["C", 0.3333, 0.5, 0.1168], ["C", 0.5, 0.8333, 0.1168], ["C", 0.5, 0.3333, 0.1168], ["C", 0.6667, 0.6667, 0.1168], ["C", 0.8333, 0.0, 0.1168], ["C", 0.6667, 0.1667, 0.1168], ["C", 0.8333, 0.5, 0.1168], ["C", 0.0, 0.8333, 0.1168], ["C", 0.0, 0.3333, 0.1168], ["Si", 0.1667, 0.6667, 0.1557], ["Si", 0.3333, 0.0, 0.1557], ["Si", 0.1667, 0.1667, 0.1557], ["Si", 0.3333, 0.5, 0.1557], ["Si", 0.5, 0.8333, 0.1557], ["Si", 0.5, 0.3333, 0.1557], ["Si", 0.6667, 0.6667, 0.1557], ["Si", 0.8333, 0.0, 0.1557], ["Si", 0.6667, 0.1667, 0.1557], ["Si", 0.8333, 0.5, 0.1557], ["Si", 0.0, 0.8333, 0.1557], ["Si", 0.0, 0.3333, 0.1557], ["C", 1.0, 0.5, 0.1686], ["C", 0.1667, 0.8333, 0.1686], ["C", 0.0, 0.0, 0.1686], ["C", 0.1667, 0.3333, 0.1686], ["C", 0.3333, 0.6667, 0.1686], ["C", 0.3333, 0.1667, 0.1686], ["C", 0.5, 0.5, 0.1686], ["C", 0.6667, 0.8333, 0.1686], ["C", 0.5, 1.0, 0.1686], ["C", 0.6667, 0.3333, 0.1686], ["C", 0.8333, 0.6667, 0.1686], ["C", 0.8333, 0.1667, 0.1686], ["Si", 1.0, 0.5, 0.2076], ["Si", 0.1667, 0.8333, 0.2076], ["Si", 0.0, 0.0, 0.2076], ["Si", 0.1667, 0.3333, 0.2076], ["Si", 0.3333, 0.6667, 0.2076], ["Si", 0.3333, 0.1667, 0.2076], ["Si", 0.5, 0.5, 0.2076], ["Si", 0.6667, 0.8333, 0.2076], ["Si", 0.5, 1.0, 0.2076], ["Si", 0.6667, 0.3333, 0.2076], ["Si", 0.8333, 0.6667, 0.2076], ["Si", 0.8333, 0.1667, 0.2076], ["C", 0.1667, 0.6667, 0.2207], ["C", 0.3333, 0.0, 0.2207], ["C", 0.1667, 0.1667, 0.2207], ["C", 0.3333, 0.5, 0.2207], ["C", 0.5, 0.8333, 0.2207], ["C", 0.5, 0.3333, 0.2207], ["C", 0.6667, 0.6667, 0.2207], ["C", 0.8333, 0.0, 0.2207], ["C", 0.6667, 0.1667, 0.2207], ["C", 0.8333, 0.5, 0.2207], ["C", 0.0, 0.8333, 0.2207], ["C", 0.0, 0.3333, 0.2207], ["H", 0.1667, 0.6667, 0.2427], ["H", 0.3333, 0.0, 0.2427], ["H", 0.1667, 0.1667, 0.2427], ["H", 0.3333, 0.5, 0.2427], ["H", 0.5, 0.8333, 0.2427], ["H", 0.5, 0.3333, 0.2427], ["H", 0.6667, 0.6667, 0.2427], ["H", 0.8333, 0.0, 0.2427], ["H", 0.6667, 0.1667, 0.2427], ["H", 0.8333, 0.5, 0.2427], ["H", 0.0, 0.8333, 0.2427], ["H", 0.0, 0.3333, 0.2427], ["O", 0.3147, 0.3278, 0.7279], ["O", 0.4427, 0.0225, 0.7451], ["O", 0.6623, 0.337, 0.9671], ["O", 0.5303, 0.2026, 0.6422], ["O", 0.1775, 0.7593, 0.8236], ["O", 0.5447, 0.8012, 0.8749], ["Si", 0.1359, 0.3171, 0.9329], ["O", 0.8604, 0.7639, 0.8344], ["O", 0.7674, 0.4926, 0.9225], ["Si", 0.7436, 0.6666, 0.7115], ["La", 0.9885, 0.6572, 0.8595], ["O", 0.8334, 0.034, 0.714], ["La", 0.4184, 0.9348, 0.8456], ["O", 0.0898, 0.456, 0.6571], ["O", 0.0732, 0.8557, 0.6819], ["O", 0.1571, 0.7006, 0.6392], ["Si", 0.8385, 0.9975, 0.612], ["O", 0.2562, 0.0119, 0.9227], ["O", 0.2785, 0.9668, 0.6345], ["O", 0.992, 0.9693, 0.9661], ["Si", 0.2869, 0.4508, 0.7974], ["O", 0.2032, 0.8548, 0.8773], ["O", 0.2908, 0.4899, 0.7641], ["La", 0.6169, 0.6859, 0.8425], ["O", 0.18, 0.8577, 0.7295], ["O", 0.6153, 0.5162, 0.6426], ["O", 0.9845, 0.2413, 0.9154], ["O", 0.8397, 0.1426, 0.5997], ["O", 0.1328, 0.3017, 0.9663], ["Si", 0.0552, 0.7556, 0.7074], ["O", 0.1284, 0.826, 0.9678], ["O", 0.6251, 0.9133, 0.8234], ["O", 0.1879, 0.7266, 0.9249], ["O", 0.3536, 0.1805, 0.5988], ["O", 0.767, 0.4063, 0.7756], ["Si", 0.7257, 0.8752, 0.7014], ["O", 0.6181, 0.9496, 0.7688], ["O", 0.0336, 0.9855, 0.8045], ["O", 0.3117, 0.6758, 0.9685], ["O", 0.8115, 0.6583, 0.5991], ["O", 0.0606, 0.5833, 0.7784], ["Si", 0.1805, 0.6061, 0.9458], ["O", 0.9807, 0.9937, 0.5971], ["Si", 0.027, 0.5357, 0.6343], ["Si", 0.4458, 0.8372, 0.6721], ["O", 0.1967, 0.3537, 0.6009], ["O", 0.2321, 0.5535, 0.812], ["O", 0.7158, 0.2252, 0.9246], ["La", 0.5764, 0.3153, 0.7453], ["O", 0.6678, 0.6728, 0.9253], ["Si", 0.9088, 0.2922, 0.892], ["O", 0.501, 0.0721, 0.7981], ["Si", 0.3378, 0.9768, 0.7181], ["O", 0.3394, 0.7958, 0.7804], ["Si", 0.5346, 0.8498, 0.9056], ["Si", 0.2938, 0.8212, 0.6199], ["O", 0.2174, 0.4914, 0.7097], ["Si", 0.983, 0.8195, 0.9545], ["Si", 0.2004, 0.6757, 0.7982], ["Si", 0.2647, 0.8792, 0.9079], ["O", 0.7857, 0.7792, 0.6844], ["O", 0.7671, 0.6394, 0.8791], ["Si", 0.6852, 0.0846, 0.9445], ["O", 0.8676, 0.1028, 0.7967], ["La", 0.6788, 0.3636, 0.673], ["O", 0.9619, 0.4572, 0.8877], ["Si", 0.0262, 0.1164, 0.7887], ["O", 0.1673, 0.8217, 0.5961], ["Si", 0.8988, 0.819, 0.8032], ["Si", 0.7112, 0.9452, 0.7947], ["Si", 0.2707, 0.2206, 0.7004], ["Si", 0.3272, 0.1778, 0.933], ["Si", 0.9913, 0.1198, 0.7278], ["O", 0.8186, 0.149, 0.9664], ["O", 0.6032, 0.8819, 0.6839], ["O", 0.6691, 0.3752, 0.5984], ["O", 0.537, 0.0202, 0.9641], ["O", 0.4377, 0.4949, 0.812], ["O", 0.52, 0.512, 0.5965], ["O", 0.4353, 0.9273, 0.9041], ["O", 0.442, 0.8669, 0.6402], ["O", 0.8969, 0.6834, 0.7221], ["O", 0.9063, 0.6995, 0.7845], ["O", 0.0309, 0.5223, 0.9651], ["La", 0.7396, 0.2372, 0.8262], ["O", 0.8423, 0.6831, 0.9692], ["O", 0.7522, 0.8183, 0.792], ["O", 0.4939, 0.2745, 0.9229], ["O", 0.342, 0.6593, 0.6731], ["O", 0.4678, 0.0109, 0.5987], ["O", 0.6713, 0.2657, 0.7137], ["O", 0.6785, 0.7592, 0.7277], ["O", 0.885, 0.5003, 0.8223], ["O", 0.236, 0.2523, 0.922], ["O", 0.692, 0.8595, 0.598], ["O", 0.1975, 0.4877, 0.928], ["Si", 0.6633, 0.5146, 0.6117], ["O", 0.3283, 0.1754, 0.9663], ["Si", 0.9, 0.5443, 0.7895], ["O", 0.01, 0.0559, 0.757], ["Si", 0.1755, 0.5596, 0.6844], ["O", 0.3288, 0.7027, 0.5999], ["O", 0.3527, 0.1297, 0.708], ["O", 0.5562, 0.1594, 0.8524], ["O", 0.6507, 0.8158, 0.9681], ["O", 0.8656, 0.9738, 0.6428], ["Si", 0.786, 0.6442, 0.9115], ["La", 0.3522, 0.4604, 0.637], ["La", 0.9929, 0.8397, 0.6405], ["O", 0.6299, 0.4992, 0.7088], ["O", 0.9478, 0.7778, 0.9221], ["O", 0.4621, 0.7137, 0.9269], ["O", 0.3192, 0.3049, 0.6719], ["O", 0.1579, 0.2744, 0.7974], ["O", 0.4922, 0.5308, 0.9659], ["O", 0.0969, 0.1183, 0.7039], ["Si", 0.4704, 0.9586, 0.774], ["O", 0.0095, 0.4932, 0.6014], ["O", 0.0453, 0.2847, 0.7381], ["Si", 0.416, 0.1041, 0.6203], ["O", 0.3824, 0.9087, 0.6932], ["Si", 0.5615, 0.6792, 0.9473], ["Si", 0.6571, 0.336, 0.9338], ["Si", 0.2182, 0.404, 0.7362], ["O", 0.8845, 0.5297, 0.646], ["O", 0.0819, 0.6243, 0.6974], ["O", 0.6804, 0.972, 0.9218], ["O", 0.8342, 0.1873, 0.8673]]}, "structure_after_r2scan": {"lattice_angstrom": [[9.228, 5.328, 0.0], [-9.228, 5.328, 0.0], [0.0, 0.0, 48.502]], "sites_fractional": [["Si", 0.0052, 0.4988, 0.5668], ["Si", 0.1669, 0.83, 0.5635], ["Si", 0.0015, 0.0008, 0.5635], ["Si", 0.1726, 0.3358, 0.5673], ["Si", 0.3343, 0.674, 0.566], ["Si", 0.3364, 0.1682, 0.5647], ["Si", 0.5018, 0.503, 0.5629], ["Si", 0.6709, 0.8377, 0.5645], ["Si", 0.4971, 0.0026, 0.5648], ["Si", 0.67, 0.3403, 0.5647], ["Si", 0.8336, 0.6675, 0.5647], ["Si", 0.8369, 0.1642, 0.5662], ["C", 0.1665, 0.6639, 0.5514], ["C", 0.3324, 0.0008, 0.5511], ["C", 0.1698, 0.1686, 0.5527], ["C", 0.3352, 0.5052, 0.553], ["C", 0.5029, 0.8379, 0.5527], ["C", 0.5013, 0.3349, 0.5512], ["C", 0.669, 0.6698, 0.5515], ["C", 0.8356, 0.0017, 0.5507], ["C", 0.6692, 0.1698, 0.5542], ["C", 0.8394, 0.503, 0.5526], ["C", 0.0003, 0.8328, 0.5522], ["C", 0.0025, 0.3322, 0.5537], ["Si", 0.1663, 0.6652, 0.5131], ["Si", 0.3329, 0.0001, 0.5128], ["Si", 0.1673, 0.1673, 0.5135], ["Si", 0.333, 0.5011, 0.5136], ["Si", 0.5003, 0.834, 0.5134], ["Si", 0.4999, 0.3331, 0.5128], ["Si", 0.6673, 0.6676, 0.5128], ["Si", 0.8336, 0.0006, 0.5127], ["Si", 0.6673, 0.1672, 0.5138], ["Si", 0.8351, 0.5007, 0.5134], ["Si", 0.9996, 0.8327, 0.513], ["Si", 0.0006, 0.333, 0.514], ["C", 0.1667, 0.5, 0.5002], ["C", 0.3333, 0.8333, 0.5002], ["C", 0.1667, 1.0, 0.5002], ["C", 0.3333, 0.3333, 0.5002], ["C", 0.5, 0.6667, 0.5002], ["C", 0.5, 0.1667, 0.5002], ["C", 0.6667, 0.5, 0.5002], ["C", 0.8333, 0.8333, 0.5002], ["C", 0.6667, 1.0, 0.5002], ["C", 0.8333, 0.3333, 0.5002], ["C", 0.0, 0.6667, 0.5002], ["C", 0.0, 0.1667, 0.5002], ["Si", 0.1667, 0.5, 0.4612], ["Si", 0.3333, 0.8333, 0.4612], ["Si", 0.1667, 1.0, 0.4612], ["Si", 0.3333, 0.3333, 0.4612], ["Si", 0.5, 0.6667, 0.4612], ["Si", 0.5, 0.1667, 0.4612], ["Si", 0.6667, 0.5, 0.4612], ["Si", 0.8333, 0.8333, 0.4612], ["Si", 0.6667, 1.0, 0.4612], ["Si", 0.8333, 0.3333, 0.4612], ["Si", 0.0, 0.6667, 0.4612], ["Si", 0.0, 0.1667, 0.4612], ["C", 0.1667, 0.6667, 0.4482], ["C", 0.3333, 0.0, 0.4482], ["C", 0.1667, 0.1667, 0.4482], ["C", 0.3333, 0.5, 0.4482], ["C", 0.5, 0.8333, 0.4482], ["C", 0.5, 0.3333, 0.4482], ["C", 0.6667, 0.6667, 0.4482], ["C", 0.8333, 0.0, 0.4482], ["C", 0.6667, 0.1667, 0.4482], ["C", 0.8333, 0.5, 0.4482], ["C", 0.0, 0.8333, 0.4482], ["C", 0.0, 0.3333, 0.4482], ["Si", 0.1667, 0.6667, 0.4093], ["Si", 0.3333, 0.0, 0.4093], ["Si", 0.1667, 0.1667, 0.4093], ["Si", 0.3333, 0.5, 0.4093], ["Si", 0.5, 0.8333, 0.4093], ["Si", 0.5, 0.3333, 0.4093], ["Si", 0.6667, 0.6667, 0.4093], ["Si", 0.8333, 0.0, 0.4093], ["Si", 0.6667, 0.1667, 0.4093], ["Si", 0.8333, 0.5, 0.4093], ["Si", 0.0, 0.8333, 0.4093], ["Si", 0.0, 0.3333, 0.4093], ["C", 1.0, 0.5, 0.3964], ["C", 0.1667, 0.8333, 0.3964], ["C", 0.0, 0.0, 0.3964], ["C", 0.1667, 0.3333, 0.3964], ["C", 0.3333, 0.6667, 0.3964], ["C", 0.3333, 0.1667, 0.3964], ["C", 0.5, 0.5, 0.3964], ["C", 0.6667, 0.8333, 0.3964], ["C", 0.5, 1.0, 0.3964], ["C", 0.6667, 0.3333, 0.3964], ["C", 0.8333, 0.6667, 0.3964], ["C", 0.8333, 0.1667, 0.3964], ["Si", 1.0, 0.5, 0.3574], ["Si", 0.1667, 0.8333, 0.3574], ["Si", 0.0, 0.0, 0.3574], ["Si", 0.1667, 0.3333, 0.3574], ["Si", 0.3333, 0.6667, 0.3574], ["Si", 0.3333, 0.1667, 0.3574], ["Si", 0.5, 0.5, 0.3574], ["Si", 0.6667, 0.8333, 0.3574], ["Si", 0.5, 1.0, 0.3574], ["Si", 0.6667, 0.3333, 0.3574], ["Si", 0.8333, 0.6667, 0.3574], ["Si", 0.8333, 0.1667, 0.3574], ["C", 0.1667, 0.6667, 0.3444], ["C", 0.3333, 0.0, 0.3444], ["C", 0.1667, 0.1667, 0.3444], ["C", 0.3333, 0.5, 0.3444], ["C", 0.5, 0.8333, 0.3444], ["C", 0.5, 0.3333, 0.3444], ["C", 0.6667, 0.6667, 0.3444], ["C", 0.8333, 0.0, 0.3444], ["C", 0.6667, 0.1667, 0.3444], ["C", 0.8333, 0.5, 0.3444], ["C", 0.0, 0.8333, 0.3444], ["C", 0.0, 0.3333, 0.3444], ["H", 0.1667, 0.6667, 0.3223], ["H", 0.3333, 0.0, 0.3223], ["H", 0.1667, 0.1667, 0.3223], ["H", 0.3333, 0.5, 0.3223], ["H", 0.5, 0.8333, 0.3223], ["H", 0.5, 0.3333, 0.3223], ["H", 0.6667, 0.6667, 0.3223], ["H", 0.8333, 0.0, 0.3223], ["H", 0.6667, 0.1667, 0.3223], ["H", 0.8333, 0.5, 0.3223], ["H", 0.0, 0.8333, 0.3223], ["H", 0.0, 0.3333, 0.3223], ["Si", 0.0033, 0.5023, 0.9989], ["Si", 0.1611, 0.832, 0.0011], ["Si", 0.9967, 0.9943, 1.0], ["Si", 0.1588, 0.3255, 0.9993], ["Si", 0.3276, 0.667, 0.0012], ["Si", 0.3315, 0.1656, 0.9992], ["Si", 0.4957, 0.5018, 0.9998], ["Si", 0.6636, 0.8277, 0.0011], ["Si", 0.5045, 0.0004, 0.9983], ["Si", 0.6651, 0.334, 0.0002], ["Si", 0.8317, 0.6651, 0.0025], ["Si", 0.8293, 0.1624, 0.9997], ["C", 0.1634, 0.6673, 0.0139], ["C", 0.3346, 0.999, 0.0112], ["C", 0.164, 0.1627, 0.0124], ["C", 0.3266, 0.4965, 0.0122], ["C", 0.4984, 0.8325, 0.0127], ["C", 0.4972, 0.334, 0.0121], ["C", 0.6634, 0.6628, 0.014], ["C", 0.8313, 0.9972, 0.0125], ["C", 0.6655, 0.1668, 0.0127], ["C", 0.8341, 0.4981, 0.0126], ["C", 0.9976, 0.8326, 0.015], ["C", 0.9961, 0.3313, 0.0119], ["Si", 0.1656, 0.6666, 0.0523], ["Si", 0.3341, 0.9998, 0.0512], ["Si", 0.1661, 0.1657, 0.0516], ["Si", 0.3317, 0.4988, 0.0516], ["Si", 0.4996, 0.8336, 0.0518], ["Si", 0.4993, 0.3336, 0.0515], ["Si", 0.6658, 0.6657, 0.0524], ["Si", 0.8332, 0.9994, 0.0517], ["Si", 0.6664, 0.1665, 0.0517], ["Si", 0.8341, 0.4994, 0.0518], ["Si", 0.9997, 0.8335, 0.0528], ["Si", 0.999, 0.3331, 0.0514], ["C", 0.1667, 0.5, 0.0648], ["C", 0.3333, 0.8333, 0.0648], ["C", 0.1667, 1.0, 0.0648], ["C", 0.3333, 0.3333, 0.0648], ["C", 0.5, 0.6667, 0.0648], ["C", 0.5, 0.1667, 0.0648], ["C", 0.6667, 0.5, 0.0648], ["C", 0.8333, 0.8333, 0.0648], ["C", 0.6667, 1.0, 0.0648], ["C", 0.8333, 0.3333, 0.0648], ["C", 0.0, 0.6667, 0.0648], ["C", 0.0, 0.1667, 0.0648], ["Si", 0.1667, 0.5, 0.1038], ["Si", 0.3333, 0.8333, 0.1038], ["Si", 0.1667, 1.0, 0.1038], ["Si", 0.3333, 0.3333, 0.1038], ["Si", 0.5, 0.6667, 0.1038], ["Si", 0.5, 0.1667, 0.1038], ["Si", 0.6667, 0.5, 0.1038], ["Si", 0.8333, 0.8333, 0.1038], ["Si", 0.6667, 1.0, 0.1038], ["Si", 0.8333, 0.3333, 0.1038], ["Si", 0.0, 0.6667, 0.1038], ["Si", 0.0, 0.1667, 0.1038], ["C", 0.1667, 0.6667, 0.1168], ["C", 0.3333, 0.0, 0.1168], ["C", 0.1667, 0.1667, 0.1168], ["C", 0.3333, 0.5, 0.1168], ["C", 0.5, 0.8333, 0.1168], ["C", 0.5, 0.3333, 0.1168], ["C", 0.6667, 0.6667, 0.1168], ["C", 0.8333, 0.0, 0.1168], ["C", 0.6667, 0.1667, 0.1168], ["C", 0.8333, 0.5, 0.1168], ["C", 0.0, 0.8333, 0.1168], ["C", 0.0, 0.3333, 0.1168], ["Si", 0.1667, 0.6667, 0.1557], ["Si", 0.3333, 0.0, 0.1557], ["Si", 0.1667, 0.1667, 0.1557], ["Si", 0.3333, 0.5, 0.1557], ["Si", 0.5, 0.8333, 0.1557], ["Si", 0.5, 0.3333, 0.1557], ["Si", 0.6667, 0.6667, 0.1557], ["Si", 0.8333, 0.0, 0.1557], ["Si", 0.6667, 0.1667, 0.1557], ["Si", 0.8333, 0.5, 0.1557], ["Si", 0.0, 0.8333, 0.1557], ["Si", 0.0, 0.3333, 0.1557], ["C", 1.0, 0.5, 0.1686], ["C", 0.1667, 0.8333, 0.1686], ["C", 0.0, 0.0, 0.1686], ["C", 0.1667, 0.3333, 0.1686], ["C", 0.3333, 0.6667, 0.1686], ["C", 0.3333, 0.1667, 0.1686], ["C", 0.5, 0.5, 0.1686], ["C", 0.6667, 0.8333, 0.1686], ["C", 0.5, 1.0, 0.1686], ["C", 0.6667, 0.3333, 0.1686], ["C", 0.8333, 0.6667, 0.1686], ["C", 0.8333, 0.1667, 0.1686], ["Si", 1.0, 0.5, 0.2076], ["Si", 0.1667, 0.8333, 0.2076], ["Si", 0.0, 0.0, 0.2076], ["Si", 0.1667, 0.3333, 0.2076], ["Si", 0.3333, 0.6667, 0.2076], ["Si", 0.3333, 0.1667, 0.2076], ["Si", 0.5, 0.5, 0.2076], ["Si", 0.6667, 0.8333, 0.2076], ["Si", 0.5, 1.0, 0.2076], ["Si", 0.6667, 0.3333, 0.2076], ["Si", 0.8333, 0.6667, 0.2076], ["Si", 0.8333, 0.1667, 0.2076], ["C", 0.1667, 0.6667, 0.2207], ["C", 0.3333, 0.0, 0.2207], ["C", 0.1667, 0.1667, 0.2207], ["C", 0.3333, 0.5, 0.2207], ["C", 0.5, 0.8333, 0.2207], ["C", 0.5, 0.3333, 0.2207], ["C", 0.6667, 0.6667, 0.2207], ["C", 0.8333, 0.0, 0.2207], ["C", 0.6667, 0.1667, 0.2207], ["C", 0.8333, 0.5, 0.2207], ["C", 0.0, 0.8333, 0.2207], ["C", 0.0, 0.3333, 0.2207], ["H", 0.1667, 0.6667, 0.2427], ["H", 0.3333, 0.0, 0.2427], ["H", 0.1667, 0.1667, 0.2427], ["H", 0.3333, 0.5, 0.2427], ["H", 0.5, 0.8333, 0.2427], ["H", 0.5, 0.3333, 0.2427], ["H", 0.6667, 0.6667, 0.2427], ["H", 0.8333, 0.0, 0.2427], ["H", 0.6667, 0.1667, 0.2427], ["H", 0.8333, 0.5, 0.2427], ["H", 0.0, 0.8333, 0.2427], ["H", 0.0, 0.3333, 0.2427], ["O", 0.3243, 0.2931, 0.7243], ["O", 0.4488, 0.9945, 0.7456], ["O", 0.6645, 0.3399, 0.967], ["O", 0.5343, 0.1918, 0.6406], ["O", 0.1926, 0.7207, 0.8228], ["O", 0.5513, 0.7878, 0.8747], ["Si", 0.1403, 0.3129, 0.9329], ["O", 0.845, 0.7134, 0.8294], ["O", 0.7797, 0.4865, 0.9216], ["Si", 0.7523, 0.6396, 0.709], ["La", 0.9948, 0.6391, 0.8573], ["O", 0.8414, 0.0042, 0.7114], ["La", 0.4281, 0.91, 0.8453], ["O", 0.0917, 0.4375, 0.6557], ["O", 0.0849, 0.8246, 0.6804], ["O", 0.1642, 0.6879, 0.639], ["Si", 0.8404, 0.992, 0.6123], ["O", 0.2683, 0.0115, 0.9208], ["O", 0.2805, 0.9572, 0.6346], ["O", 0.9925, 0.9669, 0.966], ["Si", 0.2978, 0.4087, 0.7955], ["O", 0.2055, 0.8445, 0.8758], ["O", 0.3014, 0.4466, 0.7621], ["La", 0.6113, 0.6464, 0.8431], ["O", 0.1857, 0.8308, 0.7292], ["O", 0.6157, 0.4974, 0.6428], ["O", 0.9934, 0.2331, 0.9139], ["O", 0.8401, 0.137, 0.5999], ["O", 0.1328, 0.2971, 0.9662], ["Si", 0.0638, 0.7284, 0.7066], ["O", 0.1315, 0.8259, 0.9676], ["O", 0.627, 0.8554, 0.8201], ["O", 0.1869, 0.7213, 0.9243], ["O", 0.353, 0.1735, 0.5989], ["O", 0.781, 0.3644, 0.7748], ["Si", 0.7342, 0.8475, 0.698], ["O", 0.6259, 0.9179, 0.7667], ["O", 0.0359, 0.9397, 0.802], ["O", 0.3127, 0.6737, 0.968], ["O", 0.8116, 0.6528, 0.5994], ["O", 0.074, 0.5427, 0.7776], ["Si", 0.1803, 0.6022, 0.9457], ["O", 0.9821, 0.9897, 0.5972], ["Si", 0.034, 0.5252, 0.6337], ["Si", 0.4524, 0.8105, 0.6706], ["O", 0.1945, 0.3426, 0.6003], ["O", 0.25, 0.5166, 0.8103], ["O", 0.702, 0.2108, 0.9253], ["La", 0.5974, 0.286, 0.7422], ["O", 0.6711, 0.6588, 0.9251], ["Si", 0.9428, 0.2845, 0.8866], ["O", 0.5083, 0.0289, 0.7986], ["Si", 0.3458, 0.944, 0.7182], ["O", 0.3473, 0.757, 0.7781], ["Si", 0.5383, 0.8384, 0.9052], ["Si", 0.2966, 0.8118, 0.6197], ["O", 0.2363, 0.4675, 0.7074], ["Si", 0.9852, 0.8179, 0.9547], ["Si", 0.2145, 0.6372, 0.7972], ["Si", 0.267, 0.8718, 0.9066], ["O", 0.7984, 0.7526, 0.6816], ["O", 0.7814, 0.6353, 0.8789], ["Si", 0.6811, 0.0759, 0.9445], ["O", 0.8713, 0.0597, 0.7958], ["La", 0.6946, 0.3418, 0.6703], ["O", 0.9777, 0.4448, 0.8843], ["Si", 0.0311, 0.0754, 0.7875], ["O", 0.1657, 0.8136, 0.5965], ["Si", 0.8972, 0.7744, 0.7989], ["Si", 0.7163, 0.9005, 0.7916], ["Si", 0.2753, 0.1777, 0.6982], ["Si", 0.3338, 0.1749, 0.9326], ["Si", 0.9987, 0.0856, 0.7257], ["O", 0.8163, 0.1431, 0.966], ["O", 0.6131, 0.8517, 0.6796], ["O", 0.6708, 0.37, 0.5981], ["O", 0.5341, 0.0113, 0.9643], ["O", 0.4472, 0.4487, 0.8103], ["O", 0.5216, 0.507, 0.5968], ["O", 0.4352, 0.9112, 0.9027], ["O", 0.4443, 0.8584, 0.6402], ["O", 0.9044, 0.6591, 0.7207], ["O", 0.918, 0.6587, 0.7815], ["O", 0.0318, 0.5201, 0.965], ["La", 0.7567, 0.2068, 0.8226], ["O", 0.8451, 0.6805, 0.9691], ["O", 0.764, 0.7828, 0.784], ["O", 0.4991, 0.2815, 0.9227], ["O", 0.3471, 0.6328, 0.6697], ["O", 0.4666, 0.0019, 0.5983], ["O", 0.6873, 0.2351, 0.7104], ["O", 0.6811, 0.7289, 0.7238], ["O", 0.8989, 0.4687, 0.8211], ["O", 0.2414, 0.2494, 0.9221], ["O", 0.694, 0.855, 0.5981], ["O", 0.1966, 0.4825, 0.9278], ["Si", 0.6642, 0.5071, 0.6118], ["O", 0.3304, 0.1672, 0.9658], ["Si", 0.9138, 0.5064, 0.7881], ["O", 0.0149, 0.0245, 0.7553], ["Si", 0.1842, 0.5349, 0.6833], ["O", 0.3313, 0.6986, 0.5992], ["O", 0.3654, 0.0952, 0.7061], ["O", 0.5849, 0.1317, 0.8514], ["O", 0.6535, 0.8089, 0.9676], ["O", 0.8687, 0.9676, 0.6431], ["Si", 0.7958, 0.6391, 0.9115], ["La", 0.3464, 0.4221, 0.6365], ["La", 0.9983, 0.8318, 0.6404], ["O", 0.6429, 0.4707, 0.7064], ["O", 0.953, 0.7772, 0.9223], ["O", 0.4663, 0.7022, 0.9265], ["O", 0.3098, 0.2526, 0.6688], ["O", 0.1639, 0.2333, 0.7961], ["O", 0.4934, 0.5246, 0.966], ["O", 0.1031, 0.0722, 0.7031], ["Si", 0.4771, 0.9219, 0.7733], ["O", 0.0128, 0.4865, 0.6007], ["O", 0.0574, 0.2537, 0.7338], ["Si", 0.4146, 0.0937, 0.6197], ["O", 0.3931, 0.868, 0.6954], ["Si", 0.5672, 0.671, 0.947], ["Si", 0.6612, 0.3331, 0.9338], ["Si", 0.2309, 0.3711, 0.7332], ["O", 0.8927, 0.5217, 0.6453], ["O", 0.0914, 0.5954, 0.6982], ["O", 0.6804, 0.9639, 0.9217], ["O", 0.8839, 0.1801, 0.8617]]}, "definitions": "The barrier for holes is the channel's valence edge less the insulator's, and that for electrons is the insulator's conduction edge less the channel's. By our own rule, the glass's valence edge passes over one filled level for every 20 anions, which in oxides usually puts it 0.2 to 0.7 eV under the highest, and with nitrogen can put it further. Its conduction edge passes over up to as many empty levels that are spread over fewer than ten atoms.", "notes_on_the_results": {"known_limit": "Against 12 measured cases on GaN and SiC, ten of this method's conduction edges were within about 0.8 eV, as often high as low. MgO's was about 3 eV too low, and that of an oxide of Al and Ti 1.5 eV too high. So a change in the barrier for electrons between insulators was no better than predicting none. "}, "run_times": ["r²SCAN and HSE06 on the channel's crystal (8 atoms): 8 s on 16 vCPUs (Intel Xeon).", "melt, quench and vibrations of the glass with PET-MAD, 6 runs (116 atoms): 2,178 to 2,872 s each on 4 vCPUs (AMD EPYC).", "r²SCAN relaxation of the glass in the DFT code, 6 runs (116 atoms): 149 to 492 s each on 16 vCPUs (AMD EPYC).", "levels of the glass in the DFT code, once with HSE06 and twice with dielectric-dependent PBE0, 6 runs (116 atoms): 288 to 485 s each on 16 vCPUs (AMD EPYC, Intel Xeon).", "melt and quench of the insulator on the channel with PET-MAD, 10 runs (296 atoms): 1,077 to 1,782 s each on 16 vCPUs (AMD EPYC).", "r²SCAN relaxation of the stack in the DFT code, 10 runs (392 atoms): 260 to 759 s each on 16 vCPUs (AMD EPYC, Intel Xeon)."]}